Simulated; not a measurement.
{"material": "amorphous LaPO₄ on Ge", "family": "amorphous insulators on silicon, germanium and other cubic channels", "design": {"channel": "Ge", "host": "La", "guest": "P", "share": 0.5, "nitrogen": 0}, "what": "one cell of amorphous LaPO₄", "formula": "La17O68P17", "method": "Quenched from the melt with the learned potential PET-MAD, which also gave the vibrations, and relaxed with its cell in r²SCAN (our DFT code). The gap with vibrations is from one snapshot, so its difference from the gap at rest is noisy. A gap is at Γ. It passes over one filled level for every 20 anions, and up to as many empty ones that are spread over fewer than ten atoms. The optical permittivity is from r²SCAN in VASP.", "check_against_measurements": {"summary": "This method failed its check, against internal photoemission from one group on 12 channels and photoemission from seven groups on silicon. Between channels, a change in the insulator's conduction edge over the channel's valence edge was 0.68 eV off (root mean square), where 0.5 was allowed and predicting no change gives 0.70. A change of insulator was 0.69 eV off for electrons, against 0.64, and 0.87 for holes, against 0.92. Without silica, both were about twice as far off as predicting no change. Against internal photoemission, the conduction edges of insulators other than silica lay 0.5 eV too low on silicon, on average, and 0.5 eV too high on germanium. Barriers for holes were 0.7 eV too high on average, and Al₂O₃'s and HfO₂'s on silicon 0.9 to 2.3 eV too high. Nine of the alloy channels weren't compared, SiGe among them. The channel's gap, which the barrier for electrons subtracts, is unchecked, as are the density, the permittivity and the bonds.", "properties": {}}, "caveats": ["By our own rule, a cell is partly crystallised if its cations' strongest Bragg peak is over half a perfect crystal's. Glassy ones have 0.15 to 0.4 of it, and some lie between.", "The hybrid's gaps of these glasses can miss those of real films by about 2 eV either way. Silica's is 9.9 eV against a measured 8.9 (Afanas'ev and Stesmans, 2000)."], "quench_ps": 14.1, "partly_crystallised": false, "density_g_cm3": 4.35, "optical_permittivity_zz": 3.069, "gap_ev": {"r2scan": 4.795, "hse06": 6.491, "dielectric_dependent_pbe0": 7.9, "dielectric_dependent_pbe0_with_vibrations": 7.564}, "cations": {"La": {"anions_around": 8.0, "median_bond_angstrom": 2.54}, "P": {"anions_around": 4.0, "median_bond_angstrom": 1.536}}, "largest_force_left_ev_angstrom": 0.038, "structure_from_learned_potential": {"lattice_angstrom": [[11.484, 0.0, 0.0], [0.0, 11.484, 0.0], [0.0, 0.0, 11.484]], "sites_fractional": [["La", 0.8798, 0.694, 0.3822], ["La", 0.9145, 0.7481, 0.0427], ["O", 0.8137, 0.0601, 0.9734], ["O", 0.4959, 0.9973, 0.6082], ["P", 0.6335, 0.5094, 0.4264], ["O", 0.5287, 0.1269, 0.7789], ["O", 0.5913, 0.5071, 0.9281], ["P", 0.8962, 0.3506, 0.8722], ["O", 0.0484, 0.8025, 0.4514], ["O", 0.6345, 0.2946, 0.9743], ["La", 0.6123, 0.0744, 0.9728], ["O", 0.476, 0.0451, 0.2974], ["O", 0.0219, 0.6712, 0.2192], ["P", 0.2256, 0.2835, 0.4667], ["P", 0.7714, 0.8027, 0.7874], ["La", 0.5587, 0.2483, 0.5895], ["O", 0.4912, 0.4788, 0.1264], ["O", 0.3203, 0.7613, 0.9377], ["O", 0.778, 0.815, 0.1973], ["O", 0.5349, 0.6779, 0.0374], ["La", 0.3429, 0.5137, 0.2875], ["O", 0.1221, 0.7385, 0.996], ["O", 0.7507, 0.7968, 0.9186], ["O", 0.4028, 0.8145, 0.4484], ["O", 0.2091, 0.9016, 0.335], ["O", 0.4444, 0.3509, 0.8889], ["O", 0.5259, 0.5342, 0.3557], ["O", 0.3868, 0.5247, 0.7693], ["La", 0.9591, 0.3677, 0.4374], ["O", 0.2225, 0.1264, 0.9198], ["P", 0.945, 0.0541, 0.9586], ["P", 0.362, 0.3975, 0.7829], ["O", 0.1253, 0.9723, 0.6798], ["P", 0.8374, 0.2234, 0.6625], ["P", 0.664, 0.8763, 0.222], ["O", 0.2857, 0.7037, 0.1485], ["O", 0.4813, 0.6851, 0.6016], ["O", 0.8304, 0.2494, 0.7989], ["O", 0.9028, 0.2445, 0.2794], ["P", 0.2846, 0.1144, 0.0399], ["P", 0.2432, 0.6853, 0.0212], ["O", 0.2498, 0.5556, 0.9951], ["O", 0.691, 0.9935, 0.2979], ["O", 0.9971, 0.5307, 0.0583], ["P", 0.5802, 0.3752, 0.8871], ["O", 0.2461, 0.9945, 0.0906], ["O", 0.2684, 0.1703, 0.5273], ["O", 0.6266, 0.1663, 0.1822], ["O", 0.9234, 0.4875, 0.262], ["O", 0.5836, 0.8061, 0.3012], ["La", 0.0517, 0.1244, 0.2344], ["O", 0.3284, 0.3527, 0.4196], ["La", 0.1726, 0.9176, 0.8712], ["P", 0.5962, 0.1016, 0.2946], ["O", 0.3129, 0.6168, 0.4636], ["O", 0.2371, 0.2146, 0.1173], ["P", 0.0771, 0.9004, 0.366], ["O", 0.1477, 0.3446, 0.5588], ["O", 0.4161, 0.113, 0.0276], ["La", 0.778, 0.541, 0.6565], ["O", 0.7231, 0.4356, 0.3604], ["O", 0.3344, 0.0224, 0.7456], ["O", 0.0056, 0.1413, 0.0392], ["O", 0.8559, 0.4676, 0.8288], ["O", 0.6184, 0.1739, 0.4019], ["O", 0.894, 0.7577, 0.7555], ["O", 0.6784, 0.7201, 0.7267], ["La", 0.617, 0.8325, 0.5247], ["P", 0.3665, 0.7132, 0.5359], ["La", 0.3836, 0.8743, 0.2223], ["O", 0.5936, 0.9168, 0.1165], ["O", 0.9569, 0.1763, 0.6263], ["O", 0.5096, 0.9143, 0.8188], ["O", 0.1372, 0.4761, 0.2151], ["O", 0.9889, 0.9288, 0.9917], ["O", 0.3843, 0.32, 0.6792], ["O", 0.0608, 0.0165, 0.4359], ["O", 0.2415, 0.3675, 0.8293], ["O", 0.6067, 0.4465, 0.5423], ["O", 0.2858, 0.7698, 0.6268], ["La", 0.9314, 0.9497, 0.6151], ["La", 0.1437, 0.3772, 0.0094], ["La", 0.2714, 0.9627, 0.5407], ["P", 0.0224, 0.5411, 0.1893], ["O", 0.1401, 0.257, 0.3658], ["O", 0.7414, 0.1395, 0.6339], ["O", 0.7019, 0.5467, 0.1131], ["O", 0.6903, 0.6276, 0.4641], ["O", 0.8747, 0.3315, 0.9996], ["O", 0.9916, 0.0668, 0.8336], ["La", 0.4847, 0.6966, 0.8267], ["La", 0.7593, 0.3421, 0.1755], ["O", 0.9166, 0.5496, 0.5166], ["O", 0.82, 0.3393, 0.5994], ["La", 0.1519, 0.1968, 0.7249], ["O", 0.807, 0.8456, 0.4931], ["P", 0.4681, 0.0142, 0.7398], ["P", 0.5788, 0.5574, 0.0671], ["O", 0.0025, 0.9084, 0.257], ["O", 0.7532, 0.9224, 0.7329], ["O", 0.0249, 0.33, 0.8423], ["O", 0.6226, 0.3735, 0.7634]]}, "structure_after_r2scan": {"lattice_angstrom": [[11.491, 0.142, 0.164], [0.142, 11.422, -0.186], [0.164, -0.186, 11.57]], "sites_fractional": [["La", 0.8842, 0.6901, 0.4001], ["La", 0.9479, 0.7673, 0.0825], ["O", 0.8092, 0.1006, 0.9884], ["O", 0.4863, 0.9884, 0.5962], ["P", 0.6414, 0.4996, 0.4155], ["O", 0.5228, 0.1245, 0.7638], ["O", 0.5655, 0.4958, 0.936], ["P", 0.9151, 0.3811, 0.8704], ["O", 0.0706, 0.7853, 0.4509], ["O", 0.6098, 0.2785, 0.9679], ["La", 0.6191, 0.0576, 0.9446], ["O", 0.4711, 0.0435, 0.2895], ["O", 0.0186, 0.6446, 0.2399], ["P", 0.2124, 0.2649, 0.456], ["P", 0.7813, 0.7892, 0.814], ["La", 0.5849, 0.2429, 0.5885], ["O", 0.428, 0.4879, 0.1178], ["O", 0.3301, 0.821, 0.966], ["O", 0.7658, 0.7892, 0.204], ["O", 0.5207, 0.6727, 0.0466], ["La", 0.339, 0.5069, 0.3212], ["O", 0.1277, 0.765, 0.9737], ["O", 0.8247, 0.7656, 0.9344], ["O", 0.3843, 0.7907, 0.4632], ["O", 0.2034, 0.9131, 0.328], ["O", 0.4307, 0.3478, 0.8668], ["O", 0.5315, 0.5065, 0.3475], ["O", 0.4198, 0.5229, 0.7399], ["La", 0.9414, 0.3503, 0.4315], ["O", 0.2359, 0.1548, 0.921], ["P", 0.9417, 0.0895, 0.9813], ["P", 0.3725, 0.4036, 0.7504], ["O", 0.1079, 0.9579, 0.6872], ["P", 0.848, 0.2256, 0.6763], ["P", 0.6536, 0.8612, 0.2056], ["O", 0.2592, 0.7231, 0.1428], ["O", 0.5049, 0.697, 0.6093], ["O", 0.852, 0.27, 0.8049], ["O", 0.8853, 0.217, 0.292], ["P", 0.2948, 0.1362, 0.0389], ["P", 0.2494, 0.7219, 0.0121], ["O", 0.2857, 0.6075, 0.9487], ["O", 0.6807, 0.9758, 0.2875], ["O", 0.041, 0.5351, 0.0543], ["P", 0.5674, 0.3667, 0.885], ["O", 0.2222, 0.0426, 0.1038], ["O", 0.248, 0.1541, 0.5224], ["O", 0.6273, 0.1606, 0.1846], ["O", 0.9474, 0.4422, 0.2343], ["O", 0.5538, 0.8046, 0.2727], ["La", 0.0364, 0.1011, 0.2329], ["O", 0.3168, 0.3262, 0.4054], ["La", 0.1668, 0.9476, 0.8711], ["P", 0.5931, 0.0931, 0.29], ["O", 0.3319, 0.589, 0.5141], ["O", 0.2915, 0.2538, 0.1038], ["P", 0.0771, 0.8885, 0.3705], ["O", 0.1394, 0.3412, 0.546], ["O", 0.4157, 0.0747, 0.0251], ["La", 0.763, 0.5453, 0.6606], ["O", 0.7384, 0.426, 0.3522], ["O", 0.3229, 0.0328, 0.7342], ["O", 0.9889, 0.1892, 0.0572], ["O", 0.8938, 0.4839, 0.7944], ["O", 0.6176, 0.1535, 0.4052], ["O", 0.8737, 0.755, 0.7186], ["O", 0.6757, 0.7092, 0.7901], ["La", 0.598, 0.8338, 0.4814], ["P", 0.3778, 0.7017, 0.5646], ["La", 0.3762, 0.9012, 0.1743], ["O", 0.6079, 0.9066, 0.0928], ["O", 0.9688, 0.1854, 0.6306], ["O", 0.4947, 0.9164, 0.8056], ["O", 0.1631, 0.4709, 0.2126], ["O", 0.9842, 0.9722, 0.0359], ["O", 0.3962, 0.3147, 0.6529], ["O", 0.0381, 0.9989, 0.4448], ["O", 0.2445, 0.3993, 0.7885], ["O", 0.6169, 0.445, 0.5342], ["O", 0.3045, 0.7624, 0.6644], ["La", 0.9103, 0.9488, 0.6313], ["La", 0.2142, 0.4122, 0.9982], ["La", 0.2536, 0.9445, 0.546], ["P", 0.041, 0.5208, 0.1857], ["O", 0.1269, 0.2347, 0.3592], ["O", 0.7641, 0.125, 0.6688], ["O", 0.6484, 0.506, 0.1322], ["O", 0.6842, 0.6265, 0.4436], ["O", 0.8527, 0.3901, 0.9851], ["O", 0.9963, 0.0826, 0.858], ["La", 0.47, 0.702, 0.8344], ["La", 0.7708, 0.3217, 0.1582], ["O", 0.9014, 0.5384, 0.5154], ["O", 0.8018, 0.3237, 0.6012], ["La", 0.157, 0.2192, 0.7201], ["O", 0.7932, 0.8489, 0.5014], ["P", 0.4572, 0.0145, 0.7264], ["P", 0.5399, 0.5447, 0.0741], ["O", 0.9968, 0.8806, 0.2665], ["O", 0.75, 0.9198, 0.8026], ["O", 0.0438, 0.3437, 0.8697], ["O", 0.6265, 0.3697, 0.7673]]}, "run_times": ["r²SCAN and HSE06 on the channel's crystal in our DFT code (8 atoms): 44 s on 16 vCPUs (Intel Xeon).", "melt, quench and vibrations of the glass with PET-MAD, 6 runs (102 atoms): 2,076 to 2,611 s each on 4 vCPUs (AMD EPYC).", "r²SCAN relaxation of the glass in our DFT code, 6 runs (102 atoms): 250 to 768 s each on 16 vCPUs (AMD EPYC, Intel Xeon).", "levels of the glass in our DFT code, once with HSE06 and twice with dielectric-dependent PBE0, 6 runs (102 atoms): 249 to 305 s each on 16 vCPUs (AMD EPYC).", "melt and quench of the insulator on the channel with PET-MAD, 10 runs (230 atoms): 786 to 1,246 s each on 16 vCPUs (AMD EPYC, Intel Xeon).", "r²SCAN relaxation of the stack in our DFT code, 10 runs (230 atoms): 304 to 560 s each on 16 vCPUs (AMD EPYC, Intel Xeon)."]}